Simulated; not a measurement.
{"formula": "C16H14N4O6", "space_group": "P2_1/c", "property": "point defect", "of": {"defect": "O vacancy", "site": ["O", "4e", 0.0064, 0.2535, 0.172]}, "method": {"name": "r²SCAN+rVV10 supercell at one k-point, searched from several starting structures in PBEsol, corrected for its size, and set against HSE06's band edges", "program": "VASP 6.6.1, with our DFT code for the band edges and the permittivity, and pydefect 0.10.1 for the correction", "known_error": "Seven anion vacancies' levels were 0.6 eV from measured ones on average; formation energies were 0.5 eV off for Schottky and Frenkel pairs, nearly all in halides, and a like calculation of neutral oxygen vacancies was 0.8 eV off."}, "notes": ["Charges from +2 to −2 were calculated, in a supercell of 160 atoms whose images lie 10.7 Å apart. There, at one mean-value k-point, away from Γ, VASP relaxed 15 defect structures with PBEsol, and then, with r²SCAN+rVV10, the best at each charge that the defect held. A relaxation stops, often at its first step in the second functional, once it is predicted to gain under 4 meV more in the first or 8 meV in the second, and that gain is counted. One that runs out of steps may have up to 50 meV left. The size correction (after Kumagai and Oba) uses a static permittivity of 4.0 to 6.3 by axis. Of three sites it is on the one that is lowest at a charge of 0, by 1.09 and 1.21 eV in PBEsol. Its other charges were started only there, and on another site its levels may differ."], "caution": "Some of these results are doubtful; see the notes after them.", "structure": {"cell": {"a": 13.279, "b": 5.354, "c": 10.895, "beta": 110.24}, "sites": [["C", "4e", 0.0016, 0.114, 0.0776], ["C", "4e", 0.0761, 0.064, 0.0072], ["C", "4e", 0.2057, 0.6133, 0.2076], ["C", "4e", 0.2301, 0.5391, 0.8464], ["C", "4e", 0.3065, 0.6453, 0.1997], ["C", "4e", 0.3325, -0.0003, 0.3435], ["C", "4e", 0.3706, 0.6615, 0.7691], ["C", "4e", 0.4042, 0.2065, 0.4159], ["H", "4e", 0.0932, 0.7458, 0.291], ["H", "4e", 0.1516, 0.0361, 0.6594], ["H", "4e", 0.192, 0.0773, 0.3993], ["H", "4e", 0.2936, 0.1447, 0.9926], ["H", "4e", 0.3353, 0.5176, 0.1422], ["H", "4e", 0.4184, -0.0058, 0.0321], ["H", "4e", 0.4506, 0.634, 0.7665], ["O", "4e", 0.0064, 0.2535, 0.172], ["O", "4e", 0.1674, 0.1425, 0.0192], ["O", "4e", 0.4932, 0.2303, 0.4037], ["N", "4e", 0.171, 0.7299, 0.7801], ["N", "4e", 0.3699, 0.1432, 0.9908]], "relaxed_in": "r²SCAN+rVV10", "starting_structure": "a measured one from the Crystallography Open Database"}, "values": {"host_band_gap_eV": 2.63, "stable_charges": [0], "transition_levels": [], "formation_energy_with_fermi_level_at_valence_band_top_eV": {"0": 0.79}, "formation_energy_with_fermi_level_in_mid_gap_eV": 0.79, "growth_for_these_energies": {"chemical_potentials_from_elements_at_0_K_eV": {"O": -2.37}, "in_equilibrium_with": ["the phases into which the crystal would decompose, in its place", "elemental C", "solid NH₄CH₂O₂N from the Materials Project", "solid NH₄HCO₃ from the Materials Project", "solid (NH₄)₄(CO₃)(HCO₃)₂·H₂O from the Materials Project"]}}, "ground_state": {"method": "r²SCAN+rVV10", "program": "our DFT code", "energy_above_hull_meV_per_atom": 229, "magnetic_order": "none"}, "notes_on_the_results": {"notes": ["Aligned by the mean electrostatic potential, HSE06's valence-band top lies 0.74 eV below r²SCAN+rVV10's, and its conduction-band bottom 0.42 eV above r²SCAN+rVV10's, whose gap is 1.47 eV with the supercell's settings. Unless it is said below, a deep level stays put while those edges move, so its depth changes by that edge's shift.", "The defect is neutral at every Fermi level, with no level in the gap.", "At a charge of 0, one H atom nearby moves 1.3 Å, into the empty site, and then has 1 C at 1.09 Å.", "By these energies the crystal can't form from H₂, N₂ and O₂ at 1000 K and 1 bar (−0.71 eV for H, −1.03 eV for N and −1.10 eV for O), so, of the growths that its competing phases allow, the one that needs the least of those gases is taken, whether or not it is the best. These energies put the crystal 229 meV per atom above its competing phases of other formulas, so it is taken as level with them, which narrows the chemical potentials' range or fixes them.", "No growth is in equilibrium with so unstable a crystal. Its own atoms' chemical potentials are on average 0.23 eV higher than those that are used, and one element's may be many times that, which would shift the formation energies, but not the levels.", "Only the nearest neighbours are listed, so longer bonds may be left out. HSE06 often makes so wide a gap too narrow, by a few tenths of an eV or, in the widest, by over 2 eV, so levels may lie further from one edge or both than is given, and one just inside the true gap may be missed. The edges' error also passes into the formation energies of charged states, and of those with a shallow or localised carrier.", "The remaining notes are on the crystal's structure and ground state.", "Its volume ends 5% smaller than in the measured structure from which it began. The calculation leaves out thermal and zero-point expansion.", "In our tests on crystals of molecules, so narrow a gap in r²SCAN+rVV10 was typically 25 to 40% narrower than HSE06's, which may itself be too narrow."]}, "run_times": {"this_property": ["Our DFT code, r²SCAN single point, 2 runs (80 atoms): 7 s (18 k-points) and 14 s (60 k-points) on 16 vCPUs (AMD EPYC).", "Our DFT code, r²SCAN single point with band energies, 4 runs (80 atoms): from 8 s (18 k-points, bands at 8 k-points) to 24 s (18 k-points, bands at 46 k-points) on 16 vCPUs (AMD EPYC), summing to 59 s.", "Our DFT code, HSE06 single point with band energies (80 atoms, 18 k-points, bands at 3 k-points): 4.7 min on 32 vCPUs (Intel Xeon).", "Our DFT code, r²SCAN DFPT Γ-point phonons, permittivity and Born charges with their ground state (80 atoms, 30 k-points, further k-points of its own for the field's response): 3.8 min on 16 vCPUs (AMD EPYC).", "pydefect, finite-size charge corrections, 11 runs: 2 to 3 s each on 4 vCPUs (AMD EPYC), summing to 31 s.", "Its runs, timed or not, include those on the perfect crystal, and any on an element, but not those behind its hull of competing phases."]}}